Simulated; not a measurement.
{"formula": "Li2AgPtCl8", "space_group": "P-1", "property": "a calculation that gave no result", "of": {"calculation": "a fit to the energies of spin orders", "settings": {"transition": "Néel"}}, "method": {"name": "a fit to the energies of spin orders, for the crystal as relaxed in r²SCAN", "program": "The DFT code for the ground state"}, "notes": ["The remaining notes are on the crystal's structure and ground state.", "r²SCAN can choose the wrong magnetic order, or give one to a crystal that really has none."], "caution": "The crystal's structure or ground state is in some doubt; see the notes after the results.", "structure": {"cell": {"a": 6.066, "b": 6.326, "c": 7.669, "alpha": 83.43, "beta": 81.71, "gamma": 77.76}, "sites": [["Li", "2i", 0.4326, 0.4456, 0.2537], ["Ag", "1a", 0, 0, 0], ["Pt", "1b", 0, 0, 0.5], ["Cl", "2i", 0.1802, 0.1373, 0.6969], ["Cl", "2i", 0.2256, 0.1449, 0.2632], ["Cl", "2i", 0.2707, 0.6752, 0.5105], ["Cl", "2i", 0.2936, 0.6759, 0.9988]], "relaxed_in": "r²SCAN", "starting_structure": "a calculated one from the Alexandria database"}, "ground_state": {"method": "r²SCAN", "program": "dft", "energy_above_hull_meV_per_atom": 56, "magnetic_order": "antiferromagnetic"}, "notes_on_the_results": {"notes": ["The calculation in r²SCAN gave no ordering temperature. The couplings were to be fitted to the energies of collinear orders. 14 runs were made, in cells of up to 24 atoms, of which 8 are left out, for moments that changed their sizes or directions. The k-meshes have 36 to 45 points. That leaves too few to fix the couplings, so there are no values. Spins that turn over or change size with their order don't follow a Heisenberg model.", "The remaining notes are on the crystal's structure and ground state.", "Against the structure on which the magnetic orders were first compared, the lowest one's relaxation shifts atoms by up to 0.06 Å.", "In r²SCAN, a gap as narrow as this crystal's is often half the real one, or less."]}, "run_times": {"this_calculation": ["r²SCAN single point, 22 runs (24 atoms, spin-polarised): from 21 s to 53 s (both of those: 40 k-points) on 16 vCPUs (Intel Xeon), summing to 11 min."]}}